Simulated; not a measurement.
{"formula": "Ti2As", "space_group": "Pnma", "property": "plasma frequency and Fermi velocity", "method": {"name": "r²SCAN", "program": "The DFT code and BoltzTraP2 26.3.1", "known_error": "In our tests on 28 metals, its plasma frequencies missed the measured ones by 13% in the median and were mostly too high, most of all in the magnets Fe and FeSn, at 1.7 and 2.6 times the measured."}, "notes": ["BoltzTraP2 interpolated the bands from 196 irreducible k-points. The sums over the Fermi surface are at 300 K, without spin–orbit coupling. The plasma frequency is Drude's, unscreened. All electrons are taken to have one mean free path λ, which isn't calculated. Correlations that make electrons heavier are left out."], "structure": {"cell": {"a": 6.621, "b": 3.521, "c": 8.202}, "sites": [["Ti", "4c", 0.0488, 0.25, 0.17], ["Ti", "4c", 0.1348, 0.25, 0.5627], ["As", "4c", 0.2455, 0.25, 0.8626]], "relaxed_in": "r²SCAN", "starting_structure": "a calculated one from the Open Quantum Materials Database"}, "values": {"plasma_frequency_eV": 2.76, "rms_fermi_velocity_1e5_m_per_s": 2.4, "resistivity_times_mean_free_path_1e-16_ohm_m2": 16.6, "lowest_plasma_frequency_eV": 2.36, "highest_plasma_frequency_eV": 3.15, "resistivity_times_mean_free_path_along_best_axis_1e-16_ohm_m2": 12.6, "resistivity_times_mean_free_path_along_worst_axis_1e-16_ohm_m2": 22.1}, "ground_state": {"method": "r²SCAN", "program": "dft", "energy_above_hull_meV_per_atom": 0, "magnetic_order": "none"}, "notes_on_the_results": {"notes": ["The plasma frequency is 3.15 eV along b, 2.72 along c and 2.36 along a, with a root mean square of 2.76. On their own k-mesh, these sums have 0.80 states per eV and atom at the Fermi level.", "The resistivity times λ is 12.6 × 10⁻¹⁶ Ω m² along b, 18.0 along c and 22.1 along a, with a harmonic mean of 16.6."]}, "run_times": {"this_property": ["r²SCAN single point with band energies, 3 runs (12 atoms, 240 k-points): from 8 s (bands at 75 k-points) to 13 s (bands at 320 k-points) on 16 vCPUs (AMD EPYC), summing to 32 s.", "BoltzTraP2, band interpolation and Boltzmann transport, 2 runs (12 atoms): 3 s (8 bands, 75 irreducible k-points) and 4 s (9 bands, 196 irreducible k-points) on 4 vCPUs (AMD EPYC).", "Together these used 9.0 vCPU-minutes."]}}